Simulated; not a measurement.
{"formula": "NaGdOSe", "space_group": "I-4m2", "property": "effective masses", "method": {"name": "r²SCAN without spin–orbit coupling or phonons, as the bare bands' conductivity masses, averaged over each edge's carriers at 300 K", "program": "The DFT code and BoltzTraP2 26.3.1", "known_error": "We have no test on magnets, whose masses depend strongly on the functional."}, "notes": ["A carrier's mass is the harmonic mean over directions.", "The distance to the next band is the least at one k-point, among the states within 0.1 eV of the edge.", "Spin–orbit coupling on its heavy atoms can change the masses markedly.", "The moments are held in their order, which a real crystal may have lost at 300 K. Another order, even of nearly the same energy, can halve or double a heavy mass.", "Values are capped at 50 mₑ. A heavier mass is only rough, and the interpolation's noise can make it far too light.", "Coordinates of k are in the reciprocal axes of the conventional cell.", "The remaining notes are on the crystal's structure and ground state.", "The gap in r²SCAN is typically 20 to 30% too narrow, by our tests.", "r²SCAN can choose the wrong magnetic order, or give one to a crystal that really has none."], "caution": "Some of these results are doubtful; see the notes after them.", "structure": {"cell": {"a": 4.03, "c": 20.988}, "sites": [["Na", "4e", 0, 0, 0.2016], ["Gd", "4f", 0, 0.5, 0.052], ["O", "2a", 0, 0, 0], ["O", "2b", 0, 0, 0.5], ["Se", "4e", 0, 0, 0.3425]], "relaxed_in": "r²SCAN", "starting_structure": "a calculated one from the Open Quantum Materials Database"}, "values": {"electron_mass_mₑ": 0.79, "electron_masses_by_direction_mₑ": {"in the ab plane": 0.56, "along c": 5.0}, "electron_density_of_states_mass_mₑ": 1.7, "effective_density_of_conduction_states_at_300_K_per_cm3": 5.3e+19, "conduction_bottom_at": "Γ", "distance_to_the_next_conduction_band_of_its_spin_eV": 0.34, "hole_mass_mₑ": 0.95, "hole_masses_by_direction_mₑ": {"in the ab plane": 0.63, "along c": "over 50"}, "hole_density_of_states_mass_mₑ": 3.1, "effective_density_of_valence_states_at_300_K_per_cm3": 1.4e+20, "valence_top_at": "zone-boundary point k = (0.5, 0, 0.5)", "distance_to_the_next_valence_band_of_its_spin_eV": 0.39}, "ground_state": {"method": "r²SCAN", "program": "dft", "energy_above_hull_meV_per_atom": 73, "magnetic_order": "antiferromagnetic"}, "notes_on_the_results": {"notes": ["Holes, whose edge lies at the zone-boundary point k = (0.5, 0, 0.5): 0.63 mₑ in the ab plane and 290 along c, with a harmonic mean of 0.95. Their density-of-states mass, with all bands and valleys, is 3.12 mₑ. At the edge's own wavevector, the next band of its spin lies 0.50 eV lower. Among the states within 0.1 eV of the edge, that vertical distance falls to about 0.39 eV.", "HSE06 puts the conduction bottom at zone-boundary point k = (0.5, 0.5, 0), so the electrons' masses may differ from these.", "The remaining notes are on the crystal's structure and ground state.", "The crystal's relaxation began in space group C2 with 8 atoms in the primitive cell, and ended within 0.03 Å of the higher symmetry of space group I-4m2."]}, "run_times": {"this_property": ["r²SCAN single point with band energies, 6 runs (8 atoms, 243 k-points, spin-polarised): from 25 s (bands at 1 k-point) to 48 s (bands at 305 k-points) on 16 vCPUs (Intel Xeon), summing to 3.5 min.", "BoltzTraP2, band interpolation and Boltzmann transport (8 atoms, 10 bands, 681 irreducible k-points): 12 s on 4 vCPUs (AMD EPYC).", "Together these used 57 vCPU-minutes."]}}